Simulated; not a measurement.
{"formula": "La2SnSb", "space_group": "Cmcm", "property": "electric field gradients and quadrupole couplings", "method": {"name": "r²SCAN+rVV10", "program": "dft", "known_error": "In our tests on 74 crystals, 83 quadrupole couplings of various elements lay typically 10% from the measured ones, and within 25% four times in five, though small ones can be far off."}, "notes": ["The gradients are for atoms at rest. Vzz is the tensor's principal value of largest size. A coupling is the size of eQVzz/h, for the isotope's tabulated quadrupole moment Q (Stone, IAEA, INDC(NDS)-0833, 2021). A site's number counts its element's sites in the structure's order.", "Spin–orbit coupling is left out, which can move the gradients at and beside Sn and Sb. In our tests it moved some heavy elements' by next to nothing, and Bi's in Bi₂Se₃ by over half."], "caution": "Some of these results are doubtful; see the notes after them.", "structure": {"cell": {"a": 4.729, "b": 25.18, "c": 4.504}, "sites": [["La", "4c", 0, 0.0637, 0.25], ["La", "4c", 0, 0.3156, 0.25], ["Sn", "4c", 0, 0.4575, 0.25], ["Sb", "4c", 0, 0.1882, 0.25]], "relaxed_in": "r²SCAN+rVV10", "starting_structure": "a calculated one from the Alexandria database"}, "values": {"sites": {"La1": {"Vzz_1e21_V_per_m2": -1.82, "asymmetry": 0.54, "isotope": "139La", "quadrupole_coupling_size_MHz": 9.07, "highest_NQR_line_MHz": 1.88}, "La2": {"Vzz_1e21_V_per_m2": 4.43, "asymmetry": 0.06, "isotope": "139La", "quadrupole_coupling_size_MHz": 22.1, "highest_NQR_line_MHz": 4.73}, "Sn": {"Vzz_1e21_V_per_m2": -19.0, "asymmetry": 0.04}, "Sb": {"Vzz_1e21_V_per_m2": -3.48, "asymmetry": 0.03, "Vzz_axis": "along b (towards a neighbouring La)", "isotope": "121Sb", "quadrupole_coupling_size_MHz": 45.6, "highest_NQR_line_MHz": 13.7}}}, "ground_state": {"method": "r²SCAN+rVV10", "program": "dft", "energy_above_hull_meV_per_atom": 14, "magnetic_order": "none"}, "notes_on_the_results": {"notes": ["By Löwdin's projections, Sb's p orbital along the axis of Vzz holds 1.29 electrons, and the two across it 1.29 each on average. These counts move charge from anions to cations, so they compare only between sites with like neighbours, and to about 0.03 electron. In our tests an imbalance of under 0.2 electron followed the gradient poorly.", "At La1, La2 and Sn, a coarser mesh of k-points may change the gradient by up to a quarter, or by 0.04 × 10²¹ V/m² where it is small."]}, "run_times": {"this_property": ["r²SCAN+rVV10 single point with electric field gradients, 2 runs (8 atoms): 21 s (704 k-points) and 26 s (1,440 k-points) on 16 vCPUs (AMD EPYC).", "r²SCAN+rVV10 single point (8 atoms, 336 k-points): 15 s on 16 vCPUs (AMD EPYC).", "Together these used 17 vCPU-minutes."]}}